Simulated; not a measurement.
{"formula": "FeSn2Te2F2", "space_group": "P-4m2", "property": "phonon spectrum", "method": {"name": "harmonic phonons by finite displacements in r²SCAN", "program": "The DFT code for the forces and phonopy 4.13 for the interpolation, with our own scripts for the force constants and sums", "known_error": "Our tests against measurement had no spectrum whose electrons changed their state."}, "notes": ["The values leave out spin–orbit coupling.", "The remaining notes are on the crystal's structure and ground state.", "The ground state leaves out spin–orbit coupling, which may narrow or close its gap.", "r²SCAN can choose the wrong magnetic order, or give one to a crystal that really has none."], "caution": "Some of these results are doubtful; see the notes after them.", "values": {"has_imaginary_modes": null, "highest_frequency_cm-1": null, "mean_frequency_cm-1": null, "zero_point_energy_meV_per_atom": null, "vibrational_entropy_J_per_K_mol_atoms": null, "isochoric_heat_capacity_J_per_K_mol_atoms": null}, "structure": {"cell": {"a": 4.154, "c": 9.241}, "sites": [["Fe", "1a", 0, 0, 0], ["Sn", "2g", 0, 0.5, 0.346], ["Te", "2g", 0, 0.5, 0.8274], ["F", "1c", 0.5, 0.5, 0.5], ["F", "1d", 0, 0, 0.5]], "relaxed_in": "r²SCAN", "starting_structure": "a calculated one from the Open Quantum Materials Database"}, "ground_state": {"method": "r²SCAN", "program": "dft", "energy_above_hull_meV_per_atom": 217, "magnetic_order": "antiferromagnetic"}, "notes_on_the_results": {"notes": ["The spectrum isn't settled, since shifts of the atoms by about 0.003 Å changed the energy or the moments by more than harmonic forces allow.", "So the following numbers, which the forces give all the same, don't count as values. They may be far off, and show neither that the crystal is stable nor that it would distort. They were found by frozen waves at 6 distinct wavevectors, interpolated by phonopy from a superlattice that is at least 8 Å across. The lowest mode is 370i cm⁻¹ at M.", "At Γ the optical modes are at 99i (×2), 67i (×2), 40, 61 (×2), 90 (×2), 104, 137, 161, 164 (×2), 182 (×2), 182 and 234 cm⁻¹. The whole spectrum's top is 247 cm⁻¹.", "On the zone's boundary, where a wave doubles the cell, the lowest mode at each point is 370i cm⁻¹ at M, 350i cm⁻¹ at A, 349i cm⁻¹ at X, 215i cm⁻¹ at R and 99i cm⁻¹ at Z.", "With every imaginary mode, which is 23.8% of all, taken as a real one of the same size, the sums over the zone give a mean frequency of 119 cm⁻¹, a zero-point energy of 22.1 meV per atom, and at 298 K an entropy of 43.7 and a heat capacity of 24.1 J/(K·mol of atoms).", "The remaining notes are on the crystal's structure and ground state.", "Without a U, the gap in r²SCAN of a compound with moments on an open d shell can be several times too narrow."]}, "run_times": {"this_property": ["r²SCAN single point, 36 runs (spin-polarised): from 39 s (14 atoms, 288 k-points) to 7.5 min (28 atoms, 144 k-points) on 16 vCPUs, summing to 2.2 h.", "phonopy, phonon spectrum and thermal properties from given force constants (7 atoms): 2 s on 4 vCPUs (AMD EPYC).", "Together these used 35 vCPU-hours."]}}